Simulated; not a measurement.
{"material": "amorphous Ge₃₆Sb₂₆Se₃₈", "nominal_atomic_percent": {"Ge": 36.0, "Sb": 26.0, "Se": 38.0}, "how_its_cells_were_made": "A learned potential (a NEP) cooled 6 melts of about 100 atoms (starting temperature 1200 K) at 0.7 K/ps, under 0.3 GPa, and another, PET-MAD, annealed them. VASP, in r²SCAN+rVV10 without spin, then relaxed each glass's atoms and volume at 0 K. The melts were cooled under a load, which was chosen to bring six trial glasses near their measured densities. So fast a quench leaves more disorder than a real glass has, and the composition may really crystallise or unmix.", "cell": "Number 4 of 6. One cell's values scatter about the glass's.", "atoms_in_the_cell": {"Ge": 36, "Sb": 26, "Se": 38}, "structure": {"method": "A learned potential's quench, last relaxed in r²SCAN+rVV10 by our DFT code.", "cubic_cell_side_angstrom": 14.177, "positions_angstrom": {"Ge": [[6.14, 9.03, 11.38], [4.36, 13.93, 5.96], [7.91, 11.29, 13.65], [1.89, 7.1, 0.65], [2.23, 9.94, 11.53], [7.8, 13.5, 2.55], [3.88, 1.96, 12.98], [2.12, 3.23, 1.96], [11.53, 12.34, 2.64], [0.48, 8.19, 11.64], [6.77, 10.36, 1.47], [13.96, 4.74, 13.27], [13.81, 8.5, 5.95], [8.54, 9.02, 10.75], [4.42, 3.08, 1.03], [12.18, 13.83, 8.26], [5.55, 7.39, 13.15], [1.11, 4.68, 6.99], [1.65, 12.28, 13.85], [7.86, 1.66, 13.65], [6.4, 0.72, 8.42], [6.95, 2.86, 1.47], [8.58, 9.95, 3.08], [6.05, 5.66, 3.32], [7.3, 6.8, 5.22], [10.16, 3.7, 2.91], [3.14, 6.55, 4.54], [10.74, 7.08, 4.96], [4.92, 4.67, 7.84], [11.53, 6.8, 11.19], [12.94, 5.1, 7.9], [3.08, 0.48, 3.94], [13.91, 8.06, 13.94], [3.04, 13.69, 10.85], [7.5, 12.39, 9.83], [8.7, 13.57, 0.17]], "Sb": [[6.17, 1.72, 11.61], [5.71, 7.94, 1.61], [13.75, 2.11, 12.84], [4.07, 9.13, 9.71], [11.37, 13.63, 0.22], [13.22, 1.93, 3.27], [11.3, 2.5, 0.78], [4.42, 4.16, 4.95], [9.79, 2.31, 8.65], [7.04, 1.58, 3.82], [3.75, 8.07, 6.7], [1.51, 12.59, 3.1], [1.74, 2.71, 4.57], [1.93, 2.13, 11.13], [1.33, 5.67, 11.22], [3.5, 5.73, 13.1], [3.06, 8.46, 2.61], [12.45, 9.8, 2.75], [11.69, 3.07, 6.53], [4.78, 11.34, 6.2], [11.84, 6.29, 13.85], [7.26, 4.39, 11.04], [0.74, 1.13, 1.09], [11.29, 12.23, 11.59], [13.24, 13.51, 4.37], [0.98, 11.62, 7.58]], "Se": [[11.84, 5.24, 3.63], [3.12, 10.22, 13.71], [10.24, 8.69, 1.97], [4.25, 11.54, 8.78], [0.64, 5.1, 1.46], [9.43, 6.93, 10.07], [6.11, 6.93, 7.34], [4.53, 0.81, 2.06], [5.0, 5.37, 10.45], [5.8, 12.1, 2.75], [8.16, 4.89, 2.12], [7.82, 9.19, 5.22], [6.19, 11.39, 11.96], [1.07, 9.05, 7.97], [12.59, 0.11, 10.53], [1.05, 12.04, 11.19], [8.8, 10.47, 8.94], [12.54, 11.56, 7.62], [9.56, 1.98, 4.46], [13.59, 1.45, 7.46], [12.03, 7.25, 7.2], [2.73, 6.13, 8.2], [6.73, 13.35, 6.2], [9.95, 14.12, 7.52], [12.33, 4.72, 10.25], [9.7, 2.93, 12.85], [3.97, 1.25, 7.74], [13.32, 10.3, 0.36], [7.47, 2.86, 7.57], [9.42, 12.11, 3.97], [9.56, 9.72, 12.82], [3.81, 13.67, 13.3], [9.14, 5.57, 6.04], [1.76, 10.88, 5.1], [7.35, 5.81, 13.26], [0.74, 6.28, 5.08], [12.68, 8.73, 10.41], [9.11, 13.56, 11.29]]}}, "density": {"method": "The volume that VASP's r²SCAN+rVV10 gave after the learned potential's quench.", "known_error": "It was about 4% under the measured density in 32 chalcogenide glasses and films.", "g_per_cm3": 5.12}, "thermal_conductivity": {"method": "Calculated by the harmonic theory of Allen and Feldman, in r²SCAN+rVV10 without spin, by our plane-wave PAW DFT code. That relaxed the cell's atoms again at its volume, to 0.003 eV/Å, and found its force constants by perturbation theory, at 300 eV and Γ. They were interpolated to 4×4×4 wavevectors. The long-ranged forces of the Born charges are left out in this cell, where the filled and empty levels at that k-point, which may be a defect's, lie within 0.5 eV, and the levels there are smeared by 0.05 eV. A mode's diffusivity sums its couplings to the others by the heat flux, and we gave that sum's delta function a Gaussian's standard deviation of 0.39 meV, which is four spacings of the lower half of the modes. The modes have Bose–Einstein statistics, and the structure is frozen at every temperature. Anharmonicity, the long free paths of sound waves, any electrons' heat and a film's interfaces are left out.", "known_error": "It usually reads low, and it failed its check on changes. For about 35 chalcogenide glasses and films at room temperature, it gave a median of about 0.75 of the measured value, and 0.6 to 1.15 for eight in ten. Most bulk selenides read about 0.7, as did Ge₂Sb₂Te₅, the best-measured film, while one laboratory's films and two Te-rich glasses mostly read high. It followed the changes among bulk Ge–Ga–Se glasses, but among like tellurides it did worse than assuming none. Other temperatures are unchecked, and many such glasses soften or crystallise below 600 K.", "at_300_k_w_per_m_k": 0.163, "along_x_y_and_z_at_300_k_w_per_m_k": [0.173, 0.164, 0.151], "by_temperature_w_per_m_k": {"100 K": 0.148, "150 K": 0.156, "200 K": 0.16, "250 K": 0.162, "300 K": 0.163, "400 K": 0.164, "500 K": 0.164, "600 K": 0.164}}, "run_times": ["r²SCAN+rVV10 relaxation, perturbation theory and Allen–Feldman sums in our DFT code (100 atoms): 902 s on 16 vCPUs (AMD EPYC)."]}